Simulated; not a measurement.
{"formula": "Fe4Pd3Pt2", "space_group": "C2/m", "property": "Bader charges", "method": {"name": "r²SCAN, with Bader's analysis of the density", "program": "our DFT code", "known_error": "In our tests on over 100 crystals, our DFT code's and VASP's mean charges of an element differed by 0.01 e in the median, and by about 0.3 e at most, in perchlorates, where our DFT code's match a calculation with all the electrons."}, "notes": ["A Bader charge is not an oxidation state: in a salt it's usually smaller, and in an alloy it also counts how the atoms share the space.", "Our own script averages the atoms' charges, and gives any maximum of the density on a bond between two like atoms of a non-metal or metalloid to those atoms.", "Electrons between the atoms, as in an electride, count as an atom's unless the density has a maximum there.", "The values leave out spin–orbit coupling.", "The remaining notes are on the crystal's structure and ground state.", "r²SCAN puts the magnetic metals Cr, Fe and Co too low in energy beside many of their compounds, so one that has been made can seem unstable, most of all where that element is among its competing phases.", "r²SCAN can give a metal moments that are too large, or that the real one lacks, and can choose the wrong order."], "values": {"mean_charges_e": {"Fe": 0.71, "Pd": -0.38, "Pt": -0.85}, "mean_basin_volumes_Å3": {"Fe": 10.6, "Pd": 15.5, "Pt": 18.3}}, "structure": {"cell": {"a": 8.406, "b": 3.825, "c": 8.138, "beta": 106.21}, "sites": [["Fe", "4i", 0.0022, 0, 0.3314], ["Fe", "4i", 0.3323, 0, 0.1074], ["Pd", "2a", 0, 0, 0], ["Pd", "4i", 0.336, 0, 0.4382], ["Pt", "4i", 0.3321, 0, 0.7833]], "relaxed_in": "r²SCAN", "starting_structure": "a calculated one from the Alexandria database"}, "ground_state": {"method": "r²SCAN", "program": "our DFT code", "energy_above_hull_meV_per_atom": 26, "magnetic_order": "ferromagnetic"}, "run_times": {"this_property": ["Our DFT code, r²SCAN single point with Bader charges (9 atoms, 768 k-points, spin-polarised): 62 s on 16 vCPUs (AMD EPYC)."]}}